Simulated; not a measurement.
{"material": "amorphous Al₁O₀.₆N₀.₆ on Si", "family": "amorphous insulators on silicon, germanium and other cubic channels", "design": {"channel": "Si", "host": "Al", "guest": null, "share": 0.1, "nitrogen": 0.5}, "what": "one periodic stack of amorphous Al₁O₀.₆N₀.₆ and Si(001), with two interfaces", "formula": "Al71N49O49Si88", "method": "A stack is periodic, with two abrupt interfaces on Si(001), and has no native oxide, interlayer, hydrogen or fixed charge. The insulator has just enough extra anions to take the electrons of the faces' cut bonds. The insulator was melted and quenched between the faces by the learned potential PET-MAD, with every mass set to 25 u, under restraints that keep the channel whole, its back bonds free of anions, the anions apart and the film unpolarised. Then r²SCAN relaxed it for up to about eight steps at one k-point, with the channel's inner planes held, and lined up the two sides by the potentials at their atoms. The insulator's edges are medians over 6 cells of the glass alone, which PET-MAD quenched and r²SCAN relaxed. They are from PBE0 with 1/ε∞ of exact exchange, in one snapshot of PET-MAD's zero-point and 300 K vibrations. The channel's edges are HSE06's at r²SCAN's lattice, with the valence edge raised as spin–orbit coupling raises r²SCAN's. The code is our DFT code, but for the channel's lattice and spin–orbit shift and the glass's ε∞, which are VASP's.", "check_against_measurements": {"summary": "This method failed its check, against internal photoemission from one group on 12 channels and photoemission from seven groups on silicon. Between channels, a change in the insulator's conduction edge over the channel's valence edge was 0.68 eV off (root mean square), where 0.5 was allowed and predicting no change gives 0.70. A change of insulator was 0.69 eV off for electrons, against 0.64, and 0.87 for holes, against 0.92. Without silica, both were about twice as far off as predicting no change. Against internal photoemission, the conduction edges of insulators other than silica lay 0.5 eV too low on silicon, on average, and 0.5 eV too high on germanium. Barriers for holes were 0.7 eV too high on average, and Al₂O₃'s and HfO₂'s on silicon 0.9 to 2.3 eV too high. Nine of the alloy channels weren't compared, SiGe among them. The channel's gap, which the barrier for electrons subtracts, is unchecked, as are the density, the permittivity and the bonds.", "properties": {}}, "caveats": ["The potential feels no long-range field, and it sets where the ions near the interface end up, and so the interface's dipole. Melting eight pairs again in r²SCAN moved their mean barriers by up to 0.7 eV, and the standard errors leave that out.", "A stack has a gap if r²SCAN gives it over 0.3 eV at its one k-point. The others are averaged in, and the mean is unsound if they are the majority.", "By our own rule, a cell is partly crystallised if its cations' strongest Bragg peak is over half a perfect crystal's. Glassy ones have 0.15 to 0.4 of it, and some lie between.", "The hybrid's gaps of these glasses can miss those of real films by about 2 eV either way. Silica's is 9.9 eV against a measured 8.9 (Afanas'ev and Stesmans, 2000)."], "why_null": "On silicon, melts by this potential put the conduction edges of Al₂O₃, AlN and ZrO₂ 0.9 to 1.7 eV below those from internal photoemission, so such melts' barriers are left null where the cations are mostly Al or mostly Zr.", "against_photoemission": "This very pair wasn't compared. In the check's Al₂O₃ on Si, the insulator's conduction edge over the channel's valence edge is 1.37 eV below the median of 4 series of measurements (whose values span 0.6 eV), and the barrier for holes is 1.87 eV above the median of 6 series of measurements (whose values span 1.0 eV). In the check's AlN on Si, the insulator's conduction edge over the channel's valence edge is 1.70 eV below one group's measured value, and the barrier for holes is 0.53 eV below what follows from that group's gap of the insulator. Nitrogen moves the valence edge, and this design may miss by another amount.", "this_stack": {"electron_barrier_ev": null, "hole_barrier_ev": null, "r2scan_gap_at_one_k_point_ev": 0.191}, "mean_of_all_stacks": {"electron_barrier_ev": null, "hole_barrier_ev": null, "percent_with_a_gap": 70.0}, "partly_crystallised": false, "strongest_bragg_peak_of_the_cations": 0.194, "mean_atom_of_the_channel_faces": {"bonds_to_insulator_anions": 2.0, "bonds_to_insulator_cations": 0.312, "bonds_along_the_face": 0.0, "share_with_under_four_bonds": 0.0}, "largest_force_left_ev_angstrom": 0.044, "quench_ps": 13.8, "structure_from_learned_potential": {"lattice_angstrom": [[10.88, 0.0, 0.0], [0.0, 10.88, 0.0], [0.0, 0.0, 32.679]], "sites_fractional": [["Si", 0.0195, 0.026, 0.4204], ["Si", 0.2317, 0.224, 0.4173], ["Si", 0.9877, 0.4866, 0.4176], ["Si", 0.268, 0.757, 0.4049], ["Si", 0.4535, 0.9741, 0.4163], ["Si", 0.7794, 0.2827, 0.4206], ["Si", 0.5299, 0.5243, 0.4187], ["Si", 0.7205, 0.7503, 0.4195], ["Si", 0.1303, 0.3784, 0.3768], ["Si", 0.3715, 0.1262, 0.3736], ["Si", 0.1193, 0.8814, 0.374], ["Si", 0.3913, 0.6206, 0.3706], ["Si", 0.6372, 0.3826, 0.3757], ["Si", 0.8772, 0.1314, 0.3778], ["Si", 0.6144, 0.8831, 0.3749], ["Si", 0.8767, 0.6382, 0.38], ["Si", 0.0022, 0.2523, 0.3344], ["Si", 0.2479, 0.0016, 0.3322], ["Si", 0.9986, 0.7527, 0.3339], ["Si", 0.2536, 0.4995, 0.3333], ["Si", 0.5054, 0.2542, 0.335], ["Si", 0.7516, 0.0048, 0.3353], ["Si", 0.5063, 0.7527, 0.3308], ["Si", 0.7563, 0.5084, 0.334], ["Si", 0.125, 0.125, 0.2913], ["Si", 0.375, 0.375, 0.2913], ["Si", 0.125, 0.625, 0.2913], ["Si", 0.375, 0.875, 0.2913], ["Si", 0.625, 0.125, 0.2913], ["Si", 0.875, 0.375, 0.2913], ["Si", 0.625, 0.625, 0.2913], ["Si", 0.875, 0.875, 0.2913], ["Si", 0.0, 0.0, 0.2497], ["Si", 0.25, 0.25, 0.2497], ["Si", 0.0, 0.5, 0.2497], ["Si", 0.25, 0.75, 0.2497], ["Si", 0.5, 0.0, 0.2497], ["Si", 0.75, 0.25, 0.2497], ["Si", 0.5, 0.5, 0.2497], ["Si", 0.75, 0.75, 0.2497], ["Si", 0.125, 0.375, 0.2081], ["Si", 0.375, 0.125, 0.2081], ["Si", 0.125, 0.875, 0.2081], ["Si", 0.375, 0.625, 0.2081], ["Si", 0.625, 0.375, 0.2081], ["Si", 0.875, 0.125, 0.2081], ["Si", 0.625, 0.875, 0.2081], ["Si", 0.875, 0.625, 0.2081], ["Si", 0.0, 0.25, 0.1665], ["Si", 0.25, 0.0, 0.1665], ["Si", 0.0, 0.75, 0.1665], ["Si", 0.25, 0.5, 0.1665], ["Si", 0.5, 0.25, 0.1665], ["Si", 0.75, 0.0, 0.1665], ["Si", 0.5, 0.75, 0.1665], ["Si", 0.75, 0.5, 0.1665], ["Si", 0.125, 0.125, 0.1248], ["Si", 0.375, 0.375, 0.1248], ["Si", 0.125, 0.625, 0.1248], ["Si", 0.375, 0.875, 0.1248], ["Si", 0.625, 0.125, 0.1248], ["Si", 0.875, 0.375, 0.1248], ["Si", 0.625, 0.625, 0.1248], ["Si", 0.875, 0.875, 0.1248], ["Si", 0.0065, 0.9928, 0.0813], ["Si", 0.2649, 0.2411, 0.0827], ["Si", 0.9949, 0.5033, 0.0832], ["Si", 0.2524, 0.7485, 0.0844], ["Si", 0.5026, 0.0031, 0.0828], ["Si", 0.7554, 0.2487, 0.0803], ["Si", 0.5039, 0.4921, 0.0816], ["Si", 0.7549, 0.7495, 0.0829], ["Si", 0.1383, 0.3791, 0.05], ["Si", 0.4011, 0.1307, 0.035], ["Si", 0.1432, 0.8734, 0.0385], ["Si", 0.3763, 0.624, 0.0443], ["Si", 0.6355, 0.3782, 0.0355], ["Si", 0.8851, 0.1164, 0.0388], ["Si", 0.6279, 0.8753, 0.0435], ["Si", 0.8731, 0.6294, 0.0371], ["Si", 0.0207, 0.26, 0.0081], ["Si", 0.3046, 0.9704, 0.9976], ["Si", 0.0464, 0.7143, 0.9999], ["Si", 0.2429, 0.5052, 0.0031], ["Si", 0.5712, 0.2234, 0.9859], ["Si", 0.7424, 0.9983, 0.9974], ["Si", 0.4933, 0.7555, 0.0035], ["Si", 0.7001, 0.5561, 0.9934], ["N", 0.2432, 0.1096, 0.6396], ["Al", 0.4112, 0.7599, 0.7872], ["Al", 0.6282, 0.3837, 0.4906], ["Al", 0.7893, 0.1246, 0.6385], ["O", 0.11, 0.2053, 0.9736], ["Al", 0.7219, 0.5635, 0.5636], ["Al", 0.083, 0.6156, 0.9256], ["O", 0.2681, 0.0024, 0.5049], ["O", 0.9975, 0.4572, 0.5425], ["Al", 0.9714, 0.457, 0.7745], ["O", 0.2599, 0.1812, 0.5512], ["O", 0.7293, 0.8273, 0.4674], ["Al", 0.7868, 0.6118, 0.7111], ["Al", 0.456, 0.7872, 0.5645], ["N", 0.7049, 0.2524, 0.4642], ["O", 0.0403, 0.5206, 0.4662], ["O", 0.4197, 0.6285, 0.5726], ["Al", 0.4137, 0.4006, 0.9295], ["O", 0.8857, 0.9184, 0.5456], ["Al", 0.1402, 0.3645, 0.5436], ["O", 0.1046, 0.8845, 0.8216], ["N", 0.1751, 0.65, 0.8787], ["N", 0.9087, 0.4488, 0.6267], ["Al", 0.605, 0.2413, 0.8058], ["N", 0.0273, 0.2856, 0.7692], ["Al", 0.7898, 0.7868, 0.8542], ["Al", 0.4835, 0.183, 0.8988], ["Al", 0.6943, 0.811, 0.7691], ["Al", 0.5789, 0.1733, 0.6611], ["Al", 0.7286, 0.4869, 0.8248], ["N", 0.4951, 0.4601, 0.4638], ["N", 0.6727, 0.2455, 0.6169], ["O", 0.6651, 0.5029, 0.6916], ["Al", 0.4037, 0.7578, 0.6772], ["O", 0.2941, 0.2597, 0.4648], ["N", 0.4222, 0.4609, 0.7425], ["Al", 0.2123, 0.6546, 0.6454], ["N", 0.1425, 0.6413, 0.5925], ["O", 0.6143, 0.8356, 0.5751], ["N", 0.5538, 0.2964, 0.9393], ["Al", 0.095, 0.2596, 0.7199], ["N", 0.5936, 0.4251, 0.7972], ["Al", 0.5893, 0.9046, 0.4867], ["N", 0.387, 0.9196, 0.8109], ["Al", 0.1975, 0.2659, 0.786], ["N", 0.3589, 0.7316, 0.7321], ["Al", 0.3598, 0.6515, 0.8754], ["N", 0.5043, 0.1698, 0.7653], ["Al", 0.3761, 0.0606, 0.7775], ["Al", 0.7859, 0.8218, 0.5792], ["O", 0.7173, 0.4474, 0.8766], ["Al", 0.5555, 0.6664, 0.9187], ["Al", 0.8867, 0.2345, 0.7985], ["N", 0.1377, 0.5986, 0.9784], ["N", 0.4076, 0.3484, 0.5982], ["Al", 0.1955, 0.5585, 0.8255], ["N", 0.3346, 0.2551, 0.9054], ["Al", 0.2409, 0.9726, 0.8348], ["O", 0.2066, 0.655, 0.4348], ["O", 0.9075, 0.132, 0.8417], ["O", 0.2698, 0.0298, 0.9512], ["O", 0.9457, 0.972, 0.4606], ["N", 0.2492, 0.8212, 0.6624], ["O", 0.6901, 0.0162, 0.5121], ["O", 0.1095, 0.2148, 0.8894], ["O", 0.03, 0.3124, 0.6763], ["O", 0.6868, 0.646, 0.752], ["O", 0.4675, 0.8248, 0.5114], ["O", 0.71, 0.7079, 0.901], ["Al", 0.944, 0.9968, 0.5909], ["N", 0.8931, 0.378, 0.4394], ["Al", 0.6529, 0.9941, 0.9197], ["Al", 0.2273, 0.8526, 0.7198], ["Al", 0.9954, 0.8454, 0.7841], ["O", 0.7245, 0.1509, 0.6897], ["N", 0.6014, 0.2137, 0.8608], ["Al", 0.8307, 0.9431, 0.4945], ["Al", 0.9746, 0.567, 0.5837], ["N", 0.4523, 0.5386, 0.9022], ["Al", 0.2079, 0.1751, 0.9343], ["N", 0.3978, 0.8557, 0.9764], ["O", 0.7254, 0.4694, 0.5224], ["Al", 0.3879, 0.3683, 0.4935], ["N", 0.6924, 0.9386, 0.8656], ["Al", 0.5276, 0.2549, 0.5742], ["Al", 0.4213, 0.291, 0.7317], ["N", 0.2515, 0.133, 0.8168], ["O", 0.9367, 0.1523, 0.6136], ["N", 0.7861, 0.96, 0.6176], ["Al", 0.7994, 0.5755, 0.8954], ["Al", 0.6232, 0.6322, 0.6546], ["Al", 0.0015, 0.3003, 0.623], ["O", 0.8058, 0.6248, 0.8391], ["Al", 0.0688, 0.6437, 0.7362], ["Al", 0.6825, 0.3057, 0.8987], ["N", 0.655, 0.0973, 0.9686], ["O", 0.3048, 0.0009, 0.728], ["O", 0.966, 0.0294, 0.9213], ["Al", 0.315, 0.8515, 0.4879], ["O", 0.2274, 0.9115, 0.8855], ["Al", 0.178, 0.5941, 0.4817], ["Al", 0.6692, 0.8819, 0.6748], ["O", 0.488, 0.0211, 0.9077], ["Al", 0.2449, 0.2579, 0.8592], ["N", 0.2545, 0.4668, 0.5174], ["N", 0.2178, 0.7301, 0.5166], ["Al", 0.5273, 0.8796, 0.8486], ["Al", 0.345, 0.0397, 0.5523], ["Al", 0.4504, 0.5025, 0.612], ["Al", 0.4143, 0.4698, 0.8029], ["Al", 0.6626, 0.0883, 0.7404], ["Al", 0.3134, 0.1287, 0.6904], ["Al", 0.7324, 0.4055, 0.6312], ["N", 0.5887, 0.6579, 0.9757], ["Al", 0.2709, 0.5973, 0.5527], ["O", 0.5485, 0.779, 0.6561], ["O", 0.0686, 0.2653, 0.5074], ["N", 0.4461, 0.227, 0.6824], ["O", 0.5739, 0.0106, 0.6479], ["N", 0.0727, 0.8121, 0.7371], ["Al", 0.2787, 0.2427, 0.6056], ["Al", 0.5997, 0.1471, 0.487], ["Al", 0.6106, 0.9887, 0.5963], ["N", 0.1523, 0.5656, 0.6905], ["N", 0.5212, 0.2742, 0.5186], ["Al", 0.232, 0.9489, 0.6262], ["O", 0.0049, 0.7629, 0.9522], ["Al", 0.0044, 0.4798, 0.6777], ["O", 0.3186, 0.4192, 0.9719], ["O", 0.1379, 0.331, 0.5971], ["N", 0.1323, 0.1193, 0.4389], ["Al", 0.1906, 0.1506, 0.4925], ["N", 0.8435, 0.6699, 0.5734], ["N", 0.3565, 0.6254, 0.8177], ["N", 0.0775, 0.5776, 0.7878], ["O", 0.846, 0.273, 0.9123], ["N", 0.3236, 0.8889, 0.58], ["O", 0.7569, 0.7198, 0.6721], ["N", 0.6291, 0.5279, 0.6097], ["N", 0.4558, 0.7874, 0.891], ["O", 0.8507, 0.3959, 0.805], ["O", 0.4985, 0.083, 0.5715], ["Al", 0.9605, 0.391, 0.4916], ["N", 0.9254, 0.5347, 0.7235], ["Al", 0.3236, 0.5609, 0.7109], ["N", 0.5173, 0.0286, 0.4594], ["N", 0.2605, 0.3891, 0.8214], ["O", 0.9321, 0.3663, 0.9895], ["Al", 0.9168, 0.884, 0.9293], ["Al", 0.7848, 0.0242, 0.8252], ["N", 0.747, 0.148, 0.7851], ["Al", 0.5892, 0.505, 0.7457], ["O", 0.7707, 0.9098, 0.9535], ["O", 0.0867, 0.9216, 0.5944], ["N", 0.353, 0.8595, 0.4332], ["Al", 0.1694, 0.8032, 0.5661], ["Al", 0.3676, 0.9073, 0.9214], ["N", 0.6651, 0.9225, 0.7282], ["N", 0.2515, 0.2441, 0.7321], ["O", 0.7586, 0.5017, 0.9496], ["Al", 0.9566, 0.1601, 0.893], ["Al", 0.8886, 0.4032, 0.9422], ["O", 0.5748, 0.7822, 0.8051], ["N", 0.3859, 0.5922, 0.6568], ["O", 0.9404, 0.807, 0.8809], ["N", 0.8338, 0.8644, 0.8007], ["O", 0.6288, 0.6371, 0.4305], ["Al", 0.1054, 0.8057, 0.8696], ["O", 0.9535, 0.5242, 0.9113]]}, "structure_after_r2scan": {"lattice_angstrom": [[10.88, 0.0, 0.0], [0.0, 10.88, 0.0], [0.0, 0.0, 32.679]], "sites_fractional": [["Si", 0.0103, 0.0223, 0.4185], ["Si", 0.2229, 0.2225, 0.416], ["Si", 0.9793, 0.4842, 0.4168], ["Si", 0.2643, 0.7564, 0.4044], ["Si", 0.4483, 0.975, 0.4158], ["Si", 0.7702, 0.28, 0.4213], ["Si", 0.52, 0.5226, 0.4181], ["Si", 0.7099, 0.7452, 0.4187], ["Si", 0.1244, 0.3789, 0.3766], ["Si", 0.3669, 0.1273, 0.3736], ["Si", 0.1142, 0.8783, 0.3744], ["Si", 0.3853, 0.6198, 0.3703], ["Si", 0.631, 0.3822, 0.3766], ["Si", 0.8692, 0.131, 0.378], ["Si", 0.6089, 0.8828, 0.3749], ["Si", 0.8708, 0.6374, 0.3802], ["Si", 0.9986, 0.25, 0.3342], ["Si", 0.2449, 0.9991, 0.3323], ["Si", 0.9959, 0.7501, 0.3335], ["Si", 0.2503, 0.4974, 0.3327], ["Si", 0.5032, 0.2532, 0.3346], ["Si", 0.7487, 0.002, 0.3348], ["Si", 0.5036, 0.75, 0.3307], ["Si", 0.7525, 0.5053, 0.3342], ["Si", 0.125, 0.125, 0.2913], ["Si", 0.375, 0.375, 0.2913], ["Si", 0.125, 0.625, 0.2913], ["Si", 0.375, 0.875, 0.2913], ["Si", 0.625, 0.125, 0.2913], ["Si", 0.875, 0.375, 0.2913], ["Si", 0.625, 0.625, 0.2913], ["Si", 0.875, 0.875, 0.2913], ["Si", 0.0, 0.0, 0.2497], ["Si", 0.25, 0.25, 0.2497], ["Si", 0.0, 0.5, 0.2497], ["Si", 0.25, 0.75, 0.2497], ["Si", 0.5, 0.0, 0.2497], ["Si", 0.75, 0.25, 0.2497], ["Si", 0.5, 0.5, 0.2497], ["Si", 0.75, 0.75, 0.2497], ["Si", 0.125, 0.375, 0.2081], ["Si", 0.375, 0.125, 0.2081], ["Si", 0.125, 0.875, 0.2081], ["Si", 0.375, 0.625, 0.2081], ["Si", 0.625, 0.375, 0.2081], ["Si", 0.875, 0.125, 0.2081], ["Si", 0.625, 0.875, 0.2081], ["Si", 0.875, 0.625, 0.2081], ["Si", 0.0, 0.25, 0.1665], ["Si", 0.25, 0.0, 0.1665], ["Si", 0.0, 0.75, 0.1665], ["Si", 0.25, 0.5, 0.1665], ["Si", 0.5, 0.25, 0.1665], ["Si", 0.75, 0.0, 0.1665], ["Si", 0.5, 0.75, 0.1665], ["Si", 0.75, 0.5, 0.1665], ["Si", 0.125, 0.125, 0.1248], ["Si", 0.375, 0.375, 0.1248], ["Si", 0.125, 0.625, 0.1248], ["Si", 0.375, 0.875, 0.1248], ["Si", 0.625, 0.125, 0.1248], ["Si", 0.875, 0.375, 0.1248], ["Si", 0.625, 0.625, 0.1248], ["Si", 0.875, 0.875, 0.1248], ["Si", 0.0032, 0.9938, 0.0818], ["Si", 0.2615, 0.2427, 0.0831], ["Si", 0.9917, 0.5048, 0.0835], ["Si", 0.2499, 0.749, 0.0847], ["Si", 0.5, 0.0046, 0.083], ["Si", 0.7528, 0.2489, 0.0804], ["Si", 0.5009, 0.4925, 0.082], ["Si", 0.7523, 0.7505, 0.0833], ["Si", 0.13, 0.3759, 0.0503], ["Si", 0.3914, 0.1289, 0.0349], ["Si", 0.1343, 0.8709, 0.039], ["Si", 0.3679, 0.6195, 0.0446], ["Si", 0.6281, 0.3751, 0.0354], ["Si", 0.8772, 0.1121, 0.0388], ["Si", 0.6198, 0.8712, 0.0442], ["Si", 0.8646, 0.6279, 0.0368], ["Si", 0.0087, 0.2581, 0.0091], ["Si", 0.2933, 0.9667, 0.9994], ["Si", 0.0367, 0.7124, 0.0009], ["Si", 0.2326, 0.5018, 0.0041], ["Si", 0.5542, 0.2188, 0.9877], ["Si", 0.7293, 0.9953, 0.9986], ["Si", 0.4836, 0.752, 0.005], ["Si", 0.6892, 0.5522, 0.9943], ["N", 0.2248, 0.105, 0.6421], ["Al", 0.3889, 0.7553, 0.7889], ["Al", 0.6138, 0.3813, 0.4904], ["Al", 0.7753, 0.1176, 0.6367], ["O", 0.0926, 0.2088, 0.972], ["Al", 0.6951, 0.5716, 0.5642], ["Al", 0.0685, 0.6099, 0.9274], ["O", 0.2523, 0.9968, 0.5051], ["O", 0.9834, 0.4471, 0.5418], ["Al", 0.9501, 0.4503, 0.7744], ["O", 0.25, 0.1738, 0.5541], ["O", 0.7184, 0.8228, 0.4671], ["Al", 0.7638, 0.6133, 0.7148], ["Al", 0.4385, 0.7824, 0.5647], ["N", 0.6992, 0.2511, 0.4666], ["O", 0.0371, 0.5142, 0.4655], ["O", 0.4024, 0.6237, 0.5744], ["Al", 0.3989, 0.3944, 0.93], ["O", 0.8819, 0.9082, 0.5421], ["Al", 0.1297, 0.3563, 0.5437], ["O", 0.0843, 0.8772, 0.8228], ["N", 0.1567, 0.6437, 0.8792], ["N", 0.8908, 0.442, 0.6255], ["Al", 0.5859, 0.2388, 0.8077], ["N", 0.0069, 0.279, 0.7693], ["Al", 0.7702, 0.7809, 0.856], ["Al", 0.4679, 0.1773, 0.9], ["Al", 0.6701, 0.8101, 0.7726], ["Al", 0.5654, 0.1641, 0.6604], ["Al", 0.7095, 0.4835, 0.8258], ["N", 0.4817, 0.4551, 0.4629], ["N", 0.6576, 0.2374, 0.6159], ["O", 0.6372, 0.5129, 0.6962], ["Al", 0.3778, 0.7465, 0.6781], ["O", 0.2821, 0.2548, 0.4648], ["N", 0.3995, 0.4563, 0.7437], ["Al", 0.1886, 0.6493, 0.6454], ["N", 0.1228, 0.638, 0.592], ["O", 0.5997, 0.8232, 0.5765], ["N", 0.5373, 0.2898, 0.9401], ["Al", 0.0758, 0.2559, 0.7198], ["N", 0.5725, 0.4229, 0.7982], ["Al", 0.5777, 0.9007, 0.4861], ["N", 0.3658, 0.9149, 0.8126], ["Al", 0.177, 0.2605, 0.7865], ["N", 0.3344, 0.7245, 0.7333], ["Al", 0.3414, 0.6448, 0.8767], ["N", 0.4821, 0.1671, 0.7683], ["Al", 0.3557, 0.0552, 0.7796], ["Al", 0.7751, 0.821, 0.5762], ["O", 0.7038, 0.44, 0.877], ["Al", 0.5387, 0.6585, 0.92], ["Al", 0.8659, 0.229, 0.7991], ["N", 0.1275, 0.5967, 0.9797], ["N", 0.3957, 0.3393, 0.6018], ["Al", 0.1742, 0.5536, 0.8265], ["N", 0.3181, 0.2486, 0.9054], ["Al", 0.2195, 0.9675, 0.8362], ["O", 0.2064, 0.6584, 0.4368], ["O", 0.8855, 0.1287, 0.8428], ["O", 0.2541, 0.0242, 0.9525], ["O", 0.9366, 0.9715, 0.4596], ["N", 0.2273, 0.8165, 0.6634], ["O", 0.6805, 0.0086, 0.5134], ["O", 0.0922, 0.2085, 0.889], ["O", 0.0096, 0.3087, 0.6763], ["O", 0.6676, 0.6468, 0.7564], ["O", 0.4549, 0.8242, 0.5124], ["O", 0.6924, 0.7003, 0.9012], ["Al", 0.9304, 0.9972, 0.5867], ["N", 0.8852, 0.3761, 0.439], ["Al", 0.6349, 0.9875, 0.9219], ["Al", 0.2056, 0.8469, 0.7209], ["Al", 0.9726, 0.843, 0.7855], ["O", 0.7113, 0.141, 0.6887], ["N", 0.5871, 0.2081, 0.8621], ["Al", 0.82, 0.9381, 0.4922], ["Al", 0.9575, 0.5613, 0.5814], ["N", 0.4369, 0.5313, 0.9019], ["Al", 0.1919, 0.1684, 0.9346], ["N", 0.3874, 0.8535, 0.9781], ["O", 0.6941, 0.4722, 0.5255], ["Al", 0.3754, 0.3639, 0.4927], ["N", 0.6723, 0.9325, 0.8671], ["Al", 0.5107, 0.2485, 0.5738], ["Al", 0.4036, 0.2857, 0.7333], ["N", 0.2308, 0.1273, 0.817], ["O", 0.9236, 0.1499, 0.6124], ["N", 0.7748, 0.964, 0.6103], ["Al", 0.7842, 0.5684, 0.8968], ["Al", 0.613, 0.6288, 0.6561], ["Al", 0.9882, 0.2962, 0.6224], ["O", 0.7896, 0.6198, 0.8396], ["Al", 0.0454, 0.6389, 0.7367], ["Al", 0.667, 0.3007, 0.9006], ["N", 0.6376, 0.0913, 0.9701], ["O", 0.2827, 0.9953, 0.7301], ["O", 0.9522, 0.0227, 0.921], ["Al", 0.3035, 0.8465, 0.4865], ["O", 0.2088, 0.9053, 0.8866], ["Al", 0.1725, 0.5892, 0.4813], ["Al", 0.6354, 0.8743, 0.6799], ["O", 0.4705, 0.0146, 0.9075], ["Al", 0.2268, 0.2514, 0.8597], ["N", 0.2433, 0.4613, 0.5186], ["N", 0.2085, 0.7254, 0.5174], ["Al", 0.5057, 0.8757, 0.8515], ["Al", 0.3322, 0.0328, 0.5518], ["Al", 0.4318, 0.497, 0.6141], ["Al", 0.3926, 0.4642, 0.8045], ["Al", 0.6368, 0.0869, 0.7413], ["Al", 0.2957, 0.1214, 0.6923], ["Al", 0.7198, 0.3954, 0.6246], ["N", 0.5769, 0.653, 0.9764], ["Al", 0.2541, 0.593, 0.5535], ["O", 0.5251, 0.7669, 0.6595], ["O", 0.0594, 0.2556, 0.5077], ["N", 0.4367, 0.2096, 0.6863], ["O", 0.5656, 0.9987, 0.6473], ["N", 0.0492, 0.8077, 0.7383], ["Al", 0.2637, 0.2346, 0.6067], ["Al", 0.5914, 0.1441, 0.4876], ["Al", 0.6012, 0.9802, 0.5949], ["N", 0.1252, 0.5619, 0.6906], ["N", 0.5067, 0.2701, 0.5187], ["Al", 0.2144, 0.945, 0.6267], ["O", 0.9947, 0.76, 0.9525], ["Al", 0.9789, 0.4754, 0.6777], ["O", 0.3045, 0.4156, 0.9719], ["O", 0.1256, 0.3273, 0.5977], ["N", 0.1232, 0.1166, 0.4367], ["Al", 0.1771, 0.1431, 0.4894], ["N", 0.8259, 0.666, 0.5745], ["N", 0.335, 0.6198, 0.8186], ["N", 0.0593, 0.5684, 0.7872], ["O", 0.8307, 0.2675, 0.9142], ["N", 0.3075, 0.8847, 0.5811], ["O", 0.7376, 0.7248, 0.6758], ["N", 0.6122, 0.5239, 0.612], ["N", 0.4363, 0.78, 0.8929], ["O", 0.8289, 0.3902, 0.8045], ["O", 0.4854, 0.0753, 0.5721], ["Al", 0.9573, 0.3825, 0.4896], ["N", 0.9012, 0.5301, 0.724], ["Al", 0.2972, 0.5533, 0.712], ["N", 0.5093, 0.0277, 0.4599], ["N", 0.2401, 0.383, 0.822], ["O", 0.9173, 0.3643, 0.9916], ["Al", 0.9017, 0.8785, 0.9306], ["Al", 0.7612, 0.0217, 0.8273], ["N", 0.7256, 0.1438, 0.7855], ["Al", 0.5647, 0.5075, 0.7479], ["O", 0.7567, 0.9055, 0.9547], ["O", 0.0714, 0.9206, 0.5939], ["N", 0.3494, 0.8589, 0.4329], ["Al", 0.1536, 0.8009, 0.5653], ["Al", 0.3505, 0.9013, 0.9234], ["N", 0.6321, 0.9204, 0.7321], ["N", 0.2324, 0.2413, 0.7321], ["O", 0.7446, 0.4967, 0.9498], ["Al", 0.9394, 0.1554, 0.8941], ["Al", 0.8748, 0.398, 0.944], ["O", 0.551, 0.7779, 0.8078], ["N", 0.3551, 0.5843, 0.6574], ["O", 0.9211, 0.8018, 0.8818], ["N", 0.8119, 0.8629, 0.8022], ["O", 0.6171, 0.6351, 0.4321], ["Al", 0.0863, 0.8, 0.8715], ["O", 0.94, 0.5178, 0.9124]]}, "definitions": "The barrier for holes is the channel's valence edge less the insulator's, and that for electrons is the insulator's conduction edge less the channel's. By our own rule, the glass's valence edge passes over one filled level for every 20 anions, which in oxides usually puts it 0.2 to 0.7 eV under the highest, and with nitrogen can put it further. Its conduction edge passes over up to as many empty levels that are spread over fewer than ten atoms.", "run_times": ["r²SCAN and HSE06 on the channel's crystal in our DFT code (8 atoms): 26 s on 16 vCPUs (Intel Xeon).", "melt, quench and vibrations of the glass with PET-MAD, 6 runs (132 atoms): 2,852 to 2,933 s each on 4 vCPUs (AMD EPYC).", "r²SCAN relaxation of the glass in our DFT code, 6 runs (132 atoms): 133 to 817 s each on 16 vCPUs (AMD EPYC, Intel Xeon).", "levels of the glass in our DFT code, once with HSE06 and twice with dielectric-dependent PBE0, 6 runs (132 atoms): 118 to 254 s each on 16 vCPUs (AMD EPYC, Intel Xeon).", "melt and quench of the insulator on the channel with PET-MAD, 10 runs (257 atoms): 627 to 2,092 s each on 16 vCPUs (AMD EPYC, Intel Xeon).", "r²SCAN relaxation of the stack in our DFT code, 10 runs (257 atoms): 96 to 181 s each on 16 vCPUs (AMD EPYC, Intel Xeon)."]}